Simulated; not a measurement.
{"formula": "LaPmO2Cl2", "space_group": "P4mm", "property": "band gap", "method": {"name": "HSE06, without phonons or spin–orbit coupling", "program": "our DFT code", "known_error": "In our tests on crystals other than halides to which it gave 4 to 6 eV, HSE06 missed 14 measured band gaps by 0.4 eV on average, nearly always too narrow, and 28 edges of absorption by as much, either way."}, "notes": ["Real 4f levels can lie within the gap, and absorb light below it.", "The remaining notes are on the crystal's structure and ground state.", "Pm is calculated as trivalent, with its 4f electrons held in the core, so their moment and levels are left out. Its PAW file is pslibrary's, regenerated with an added f projector that was set by agreement with VASP."], "values": {"band_gap_eV": 5.84, "gap_type": "direct", "valence_top_at": "Γ", "conduction_bottom_at": "Γ", "least_direct_gap_eV": 5.84}, "structure": {"cell": {"a": 4.068, "c": 6.859}, "sites": [["La", "1a", 0, 0, 0], ["Pm", "1b", 0.5, 0.5, 0.3471], ["O", "2c", 0.5, 0, 0.1782], ["Cl", "1a", 0, 0, 0.5395], ["Cl", "1b", 0.5, 0.5, 0.7987]], "relaxed_in": "r²SCAN", "starting_structure": "a calculated one from the Open Quantum Materials Database"}, "ground_state": {"method": "r²SCAN", "program": "our DFT code", "energy_above_hull_meV_per_atom": 5, "band_gap_eV": 4.73, "magnetic_order_without_4f_moments": "none"}, "run_times": {"this_property": ["Our DFT code, HSE06 single point with band energies (6 atoms, 75 k-points, bands at 7 k-points): 46 s on 16 vCPUs (Intel Xeon)."]}}